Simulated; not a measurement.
{"formula": "Ba4AgSn", "space_group": "C2/c", "property": "electric field gradients and quadrupole couplings", "method": {"name": "r²SCAN", "program": "dft", "known_error": "These runs use the DFT code's usual PAW data, as the ground state did."}, "notes": ["The gradients are for atoms at rest. Vzz is the tensor's principal value of largest size. A coupling is the size of eQVzz/h, for the isotope's tabulated quadrupole moment Q (Stone, IAEA, INDC(NDS)-0833, 2021). A site's number counts its element's sites in the structure's order.", "Spin–orbit coupling is left out, which can move the gradients at and beside Sn. In our tests it moved some heavy elements' by next to nothing, and Bi's in Bi₂Se₃ by over half.", "The gradients are those of the magnetic state, whose order, uneven filling of the orbitals or slight distortion can give a site a gradient or an asymmetry that the structure's symmetry forbids. Where it makes a site's atoms differ, the largest is given. An NQR line leaves out the hyperfine field of that order, which would split it.", "The remaining notes are on the crystal's structure and ground state.", "r²SCAN can give a metal moments that are too large, or that the real one lacks, and can choose the wrong order."], "caution": "Some of these results are doubtful; see the notes after them.", "structure": {"cell": {"a": 10.967, "b": 15.88, "c": 8.027, "beta": 126.5}, "sites": [["Ba", "8f", 0.1261, 0.1864, 0.0967], ["Ba", "8f", 0.2032, 0.4467, 0.2724], ["Ag", "4e", 0, 0.999, 0.25], ["Sn", "4e", 0, 0.6322, 0.25]], "relaxed_in": "r²SCAN", "starting_structure": "a calculated one from the Alexandria database"}, "values": {"sites": {"Ba1": {"Vzz_1e21_V_per_m2": 6.9, "asymmetry": 0.57, "Vzz_axis": "at 80° to its shortest bond (to Sn)", "isotope": "137Ba", "quadrupole_coupling_size_MHz": 39.4, "highest_NQR_line_MHz": 20.7}, "Ba2": {"Vzz_1e21_V_per_m2": 9.35, "asymmetry": 0.84, "Vzz_axis": "at 87° to its shortest bond (to Ag)", "isotope": "137Ba", "quadrupole_coupling_size_MHz": 53.4, "highest_NQR_line_MHz": 29.6}, "Ag": {"Vzz_1e21_V_per_m2": 10.7, "asymmetry": 0.43}, "Sn": {"Vzz_1e21_V_per_m2": 6.68, "asymmetry": 0.2}}}, "ground_state": {"method": "r²SCAN", "program": "dft", "energy_above_hull_meV_per_atom": null, "magnetic_order": "ferromagnetic"}, "notes_on_the_results": {"notes": ["At Ag and Sn, a coarser mesh of k-points may change the gradient by up to a quarter, or by 0.04 × 10²¹ V/m² where it is small.", "Where the asymmetry is near 1, Vzz's sign and axis say little.", "The remaining notes are on the crystal's structure and ground state.", "We don't give the energy above the hull, which is in doubt."]}, "run_times": {"this_property": ["r²SCAN single point with electric field gradients (12 atoms, 320 k-points, spin-polarised): 11 min on 16 vCPUs (Intel Xeon).", "r²SCAN single point with electric field gradients on a coarser k-mesh as a check (12 atoms, 175 k-points, spin-polarised): 3.5 min on 16 vCPUs (Intel Xeon).", "Together these used 3.9 vCPU-hours."]}}